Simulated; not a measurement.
{"formula": "NaAg3Cl4", "space_group": "I-42m", "property": "relaxed structure and formation energy", "method": {"name": "r²SCAN+rVV10", "program": "dft"}, "notes": ["A learned potential took the relaxation's first steps, and DFT finished it. No distortion of lower symmetry was looked for, except any that an order of spins or orbitals brings, so the crystal may be unstable against one.", "The hull is built from a list of measured and predicted phases of these elements, in the same method. Most of those were relaxed by a learned potential and then loosely by DFT, which in a few left the potential's cell as it was.", "In our tests the cohesive energies of 22 transition metals missed by 0.4 eV per atom on average, and a compound carries its elements' errors in proportion.", "A label such as Ag1 counts that element's sites, in the structure's order.", "The formation energy is relative to bcc Na, fcc Ag and Cl₂ molecules.", "r²SCAN+rVV10 puts Cu's and Ag's filled d levels too high, so such a compound's gap is typically 1 to 2 eV too narrow, and can close."], "caution": "Some of these results are doubtful; see the notes after them.", "structure": {"cell": {"a": 6.923, "c": 7.495}, "sites": [["Na", "2a", 0, 0, 0], ["Ag", "2b", 0, 0, 0.5], ["Ag", "4d", 0, 0.5, 0.25], ["Cl", "8i", 0.2449, 0.2449, 0.3676]], "relaxed_in": "r²SCAN+rVV10", "before_relaxation": {"source": "a calculated one from the Alexandria database", "space_group": "I-42m", "cell": {"a": 6.124, "c": 12.065}, "sites": [["Na", "2a", 0, 0, 0], ["Ag", "2b", 0, 0, 0.5], ["Ag", "4d", 0, 0.5, 0.25], ["Cl", "8i", 0.2442, 0.2442, 0.3722]]}}, "values": {"formation_energy_eV_per_atom": -0.97, "energy_above_hull_meV_per_atom": 72, "cohesive_energy_eV_per_atom": 2.96, "band_gap_eV": 1.82, "gap_is_direct": false, "least_direct_gap_eV": 2.18, "density_g_per_cm3": 4.51, "volume_Å3_per_atom": 22.45, "magnetic_order": "none", "dimensions_of_bonding": 3, "is_polar": false, "nearest_neighbours_Å": {"Ag–Cl": 2.59, "Na–Cl": 2.69}, "neighbours": {"Na": "4 Cl at 2.69 Å [NaCl₄, with angles of 98 and 137°]", "Ag1": "4 Cl at 2.59 Å [AgCl₄, with angles of 98 and 135°]", "Ag2": "4 Cl at 2.60 Å [AgCl₄, with angles of 97 and 140°]", "Cl": "3 Ag (1 at 2.59 and 2 at 2.60 Å) and 1 Na at 2.69 Å"}, "shortest_distances_of_other_pairs_Å": {"Na–Ag": 3.75, "Ag–Ag": 3.75}, "lowest_mixture_of_other_formulas": [{"formula": "AgCl", "space_group": "Fm-3m", "share_of_atoms": 0.75, "formation_energy_eV_per_atom": -0.673, "structure_is_from": "the Materials Project"}, {"formula": "NaCl", "space_group": "Fm-3m", "share_of_atoms": 0.25, "formation_energy_eV_per_atom": -2.147, "structure_is_from": "the Materials Project"}], "energy_above_that_mixture_meV_per_atom": 72}, "notes_on_the_results": {"notes": ["The crystal's relaxation moved far from the starting structure.", "Through its 4 Cl, Na shares corners with 12 Ag. Through its 4 Cl, each Ag shares corners with 4 Na and 8 Ag (Ag–Cl–Ag 98 to 140°).", "Another structure of this formula, one from Alexandria in space group I-42m too but 19% larger in volume, lies 34 meV per atom above the crystal.", "No moments survive from a start with parallel spins.", "The band gap is indirect, from the zone-boundary point k = (0, 0, 1) to Γ. The least direct gap lies at Γ. Here k is in the reciprocal axes of the conventional cell."], "on_the_method": {"known_error": "On compounds with a large volume per atom in our tests, it missed measured formation enthalpies by 0.06 eV per atom and volumes by 1.7% on average. Its competing phases and elements may have used any of our builds. Put on one zero, their energies agreed within 0.13 meV per atom in nine of ten, but about one magnetic run in fifty ended in another state."}}, "run_times": {"relaxation_and_ground_state": ["The learned potential PET-MAD, first guess at the structure, which DFT may not use (8 atoms): 18 s on 4 vCPUs (AMD EPYC).", "r²SCAN+rVV10 single point, 2 runs (8 atoms): 17 s (75 k-points, spin-polarised) and 21 s (6×6×6 k-mesh) on 4 vCPUs (Intel Xeon).", "r²SCAN+rVV10 relaxation, 2 runs (8 atoms, 75 k-points): 15 s (2 steps) and 32 s (14 steps) on 4 vCPUs (Intel Xeon).", "r²SCAN+rVV10 single point with band energies, 2 runs (8 atoms, 75 k-points): 22 s (bands at 12 k-points) and 30 s (bands at 59 k-points) on 4 vCPUs (Intel Xeon).", "Together these used 10 vCPU-minutes."]}}